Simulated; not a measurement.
{"material": "amorphous Al₀.₅Si₀.₅O₁.₅N₀.₁₇ on 4H-SiC", "family": "amorphous insulators on GaN and silicon carbide", "design": {"channel": "4H-SiC", "host": "Al", "guest": "Si", "share": 0.5, "nitrogen": 0.1}, "what": "one periodic stack of amorphous Al₀.₅Si₀.₅O₁.₅N₀.₁₇ and 4H-SiC(0001), with two interfaces", "formula": "Al21C120H24N7O75Si141", "method": "Quenched from the melt with the learned potential PET-MAD, and partly relaxed in r²SCAN with the channel's inner planes held. The barriers use this stack's line-up, HSE06 edges for the channel, and dielectric-dependent PBE0 edges for the vibrating glass. The channel is two mirrored halves, whose backs are capped with hydrogen and face each other across a gap.", "check_against_measurements": {"summary": "Barriers for holes were compared with 18 photoemission values from three groups, mostly of simple oxides on GaN. A change of insulator within one group's values was 0.63 eV off, against 1.03 eV for predicting no change, but among the metal oxides alone it was hardly better than predicting no change. Barriers for electrons failed the same check (1.6 eV off, no better than no change), and oxynitrides, the interface's own dipole and the other properties are unchecked.", "properties": {"barrier for holes": {"bar": "missed, with an error in a change of 0.63 eV, where 0.5 was allowed and predicting no change gives 1.03", "least_change_taken_as_resolved": "0.65 eV"}}, "failed": {"barrier for electrons": "an error in a change of 1.63 eV, against a bar of 0.50 and 1.60 for predicting no change"}}, "known_limit": "Against 12 measured cases on GaN and SiC, ten of this method's conduction edges were within about 0.8 eV, as often high as low. MgO's was about 3 eV too low, and that of an oxide of Al and Ti 1.5 eV too high. So a change in the barrier for electrons between insulators was no better than predicting none.", "caveats": ["By our own rule, a cell is partly crystallised if its cations' strongest Bragg peak is over half a perfect crystal's. Glassy ones have 0.15 to 0.4 of it, and some lie between.", "The hybrid's gaps of these glasses can miss those of real films by about 2 eV either way. Silica's is 9.9 eV against a measured 8.9 (Afanas'ev and Stesmans, 2000), and MgO's barriers on GaN are 2.3 eV for holes and 0.1 for electrons, against a measured 1.2 and 2.8 (Supardan and colleagues, 2019)."], "against_photoemission": "This very pair wasn't compared. In the check's Al₂O₃ on 4H-SiC, the insulator's conduction edge over the channel's valence edge is 0.82 eV below one group's measured value, and the barrier for holes is 0.71 eV above one group's measured value. In the check's Al₂Hf₂O₇ on 4H-SiC, the insulator's conduction edge over the channel's valence edge is 0.24 eV below one group's measured value, and the barrier for holes is 1.01 eV above one group's measured value. In the check's SiO₂ on 4H-SiC, the insulator's conduction edge over the channel's valence edge is 0.13 eV above one group's measured value, and the barrier for holes is 0.88 eV above one group's measured value. Nitrogen moves the valence edge, and this design may miss by another amount.", "quench_ps": 13.8, "partly_crystallised": false, "strongest_bragg_peak_of_the_cations": 0.253, "barriers_ev": {"electrons": 1.719, "holes": 2.633}, "r2scan_gap_at_one_k_point_ev": 2.391, "largest_force_left_ev_angstrom": 0.036, "structure_from_learned_potential": {"lattice_angstrom": [[9.228, 5.328, 0.0], [-9.228, 5.328, 0.0], [0.0, 0.0, 44.71]], "sites_fractional": [["Si", 0.9892, 0.4974, 0.6162], ["Si", 0.163, 0.8392, 0.6149], ["Si", 0.9941, 0.9952, 0.6142], ["Si", 0.1639, 0.3317, 0.6129], ["Si", 0.334, 0.6664, 0.6154], ["Si", 0.3377, 0.172, 0.6134], ["Si", 0.5003, 0.4984, 0.6126], ["Si", 0.663, 0.8337, 0.6105], ["Si", 0.4972, 0.9985, 0.6129], ["Si", 0.6664, 0.3312, 0.6116], ["Si", 0.8271, 0.6677, 0.6131], ["Si", 0.8335, 0.165, 0.6119], ["C", 0.163, 0.667, 0.6033], ["C", 0.3309, 0.0013, 0.5996], ["C", 0.1644, 0.1636, 0.6], ["C", 0.331, 0.4985, 0.6], ["C", 0.495, 0.8316, 0.5983], ["C", 0.5008, 0.3331, 0.5979], ["C", 0.6631, 0.6668, 0.5977], ["C", 0.8332, 0.999, 0.5982], ["C", 0.6661, 0.1636, 0.5986], ["C", 0.831, 0.5018, 0.5989], ["C", 0.9966, 0.8327, 0.5995], ["C", 0.9985, 0.3363, 0.5994], ["Si", 0.1657, 0.6666, 0.5582], ["Si", 0.3326, 0.0002, 0.557], ["Si", 0.1661, 0.1657, 0.5571], ["Si", 0.3329, 0.5, 0.5572], ["Si", 0.4986, 0.8327, 0.5565], ["Si", 0.5, 0.3332, 0.5563], ["Si", 0.666, 0.6663, 0.5562], ["Si", 0.8339, 0.9999, 0.5562], ["Si", 0.6666, 0.1659, 0.5565], ["Si", 0.8333, 0.5005, 0.5568], ["Si", 0.9995, 0.8336, 0.5569], ["Si", 0.9998, 0.3346, 0.557], ["C", 0.1667, 0.5, 0.5427], ["C", 0.3333, 0.8333, 0.5427], ["C", 0.1667, 1.0, 0.5427], ["C", 0.3333, 0.3333, 0.5427], ["C", 0.5, 0.6667, 0.5427], ["C", 0.5, 0.1667, 0.5427], ["C", 0.6667, 0.5, 0.5427], ["C", 0.8333, 0.8333, 0.5427], ["C", 0.6667, 1.0, 0.5427], ["C", 0.8333, 0.3333, 0.5427], ["C", 0.0, 0.6667, 0.5427], ["C", 0.0, 0.1667, 0.5427], ["Si", 0.1667, 0.5, 0.5003], ["Si", 0.3333, 0.8333, 0.5003], ["Si", 0.1667, 1.0, 0.5003], ["Si", 0.3333, 0.3333, 0.5003], ["Si", 0.5, 0.6667, 0.5003], ["Si", 0.5, 0.1667, 0.5003], ["Si", 0.6667, 0.5, 0.5003], ["Si", 0.8333, 0.8333, 0.5003], ["Si", 0.6667, 1.0, 0.5003], ["Si", 0.8333, 0.3333, 0.5003], ["Si", 0.0, 0.6667, 0.5003], ["Si", 0.0, 0.1667, 0.5003], ["C", 0.1667, 0.6667, 0.4862], ["C", 0.3333, 0.0, 0.4862], ["C", 0.1667, 0.1667, 0.4862], ["C", 0.3333, 0.5, 0.4862], ["C", 0.5, 0.8333, 0.4862], ["C", 0.5, 0.3333, 0.4862], ["C", 0.6667, 0.6667, 0.4862], ["C", 0.8333, 0.0, 0.4862], ["C", 0.6667, 0.1667, 0.4862], ["C", 0.8333, 0.5, 0.4862], ["C", 0.0, 0.8333, 0.4862], ["C", 0.0, 0.3333, 0.4862], ["Si", 0.1667, 0.6667, 0.444], ["Si", 0.3333, 0.0, 0.444], ["Si", 0.1667, 0.1667, 0.444], ["Si", 0.3333, 0.5, 0.444], ["Si", 0.5, 0.8333, 0.444], ["Si", 0.5, 0.3333, 0.444], ["Si", 0.6667, 0.6667, 0.444], ["Si", 0.8333, 0.0, 0.444], ["Si", 0.6667, 0.1667, 0.444], ["Si", 0.8333, 0.5, 0.444], ["Si", 0.0, 0.8333, 0.444], ["Si", 0.0, 0.3333, 0.444], ["C", 1.0, 0.5, 0.43], ["C", 0.1667, 0.8333, 0.43], ["C", 0.0, 0.0, 0.43], ["C", 0.1667, 0.3333, 0.43], ["C", 0.3333, 0.6667, 0.43], ["C", 0.3333, 0.1667, 0.43], ["C", 0.5, 0.5, 0.43], ["C", 0.6667, 0.8333, 0.43], ["C", 0.5, 1.0, 0.43], ["C", 0.6667, 0.3333, 0.43], ["C", 0.8333, 0.6667, 0.43], ["C", 0.8333, 0.1667, 0.43], ["Si", 1.0, 0.5, 0.3877], ["Si", 0.1667, 0.8333, 0.3877], ["Si", 0.0, 0.0, 0.3877], ["Si", 0.1667, 0.3333, 0.3877], ["Si", 0.3333, 0.6667, 0.3877], ["Si", 0.3333, 0.1667, 0.3877], ["Si", 0.5, 0.5, 0.3877], ["Si", 0.6667, 0.8333, 0.3877], ["Si", 0.5, 1.0, 0.3877], ["Si", 0.6667, 0.3333, 0.3877], ["Si", 0.8333, 0.6667, 0.3877], ["Si", 0.8333, 0.1667, 0.3877], ["C", 0.1667, 0.6667, 0.3736], ["C", 0.3333, 0.0, 0.3736], ["C", 0.1667, 0.1667, 0.3736], ["C", 0.3333, 0.5, 0.3736], ["C", 0.5, 0.8333, 0.3736], ["C", 0.5, 0.3333, 0.3736], ["C", 0.6667, 0.6667, 0.3736], ["C", 0.8333, 0.0, 0.3736], ["C", 0.6667, 0.1667, 0.3736], ["C", 0.8333, 0.5, 0.3736], ["C", 0.0, 0.8333, 0.3736], ["C", 0.0, 0.3333, 0.3736], ["H", 0.1667, 0.6667, 0.3496], ["H", 0.3333, 0.0, 0.3496], ["H", 0.1667, 0.1667, 0.3496], ["H", 0.3333, 0.5, 0.3496], ["H", 0.5, 0.8333, 0.3496], ["H", 0.5, 0.3333, 0.3496], ["H", 0.6667, 0.6667, 0.3496], ["H", 0.8333, 0.0, 0.3496], ["H", 0.6667, 0.1667, 0.3496], ["H", 0.8333, 0.5, 0.3496], ["H", 0.0, 0.8333, 0.3496], ["H", 0.0, 0.3333, 0.3496], ["Si", 0.0026, 0.5131, 0.9987], ["Si", 0.1736, 0.8349, 0.0002], ["Si", 0.0042, 0.0063, 0.9993], ["Si", 0.1754, 0.3522, 0.9997], ["Si", 0.344, 0.6742, 0.0021], ["Si", 0.3355, 0.1722, 1.0], ["Si", 0.5029, 0.5065, 0.0016], ["Si", 0.6734, 0.8453, 0.9992], ["Si", 0.5001, 0.0047, 0.0008], ["Si", 0.666, 0.3397, 0.0016], ["Si", 0.834, 0.6727, 0.9997], ["Si", 0.8357, 0.1772, 0.9997], ["C", 0.1723, 0.6694, 0.0145], ["C", 0.3346, 0.0042, 0.0144], ["C", 0.1696, 0.1763, 0.0123], ["C", 0.3404, 0.5085, 0.016], ["C", 0.5071, 0.8432, 0.0143], ["C", 0.5008, 0.3382, 0.0153], ["C", 0.6701, 0.6769, 0.014], ["C", 0.8378, 0.0094, 0.0134], ["C", 0.667, 0.172, 0.0138], ["C", 0.8342, 0.5054, 0.0139], ["C", 0.0048, 0.8374, 0.0129], ["C", 0.0021, 0.343, 0.0126], ["Si", 0.1672, 0.6665, 0.0565], ["Si", 0.3333, 0.0005, 0.0565], ["Si", 0.1672, 0.1686, 0.0556], ["Si", 0.3343, 0.501, 0.0572], ["Si", 0.5015, 0.835, 0.0567], ["Si", 0.4999, 0.334, 0.0569], ["Si", 0.6674, 0.6689, 0.0563], ["Si", 0.8339, 0.0015, 0.056], ["Si", 0.6666, 0.1674, 0.0565], ["Si", 0.8336, 0.5009, 0.0563], ["Si", 0.0009, 0.8339, 0.0558], ["Si", 0.0003, 0.3352, 0.0557], ["C", 0.1667, 0.5, 0.0703], ["C", 0.3333, 0.8333, 0.0703], ["C", 0.1667, 1.0, 0.0703], ["C", 0.3333, 0.3333, 0.0703], ["C", 0.5, 0.6667, 0.0703], ["C", 0.5, 0.1667, 0.0703], ["C", 0.6667, 0.5, 0.0703], ["C", 0.8333, 0.8333, 0.0703], ["C", 0.6667, 1.0, 0.0703], ["C", 0.8333, 0.3333, 0.0703], ["C", 0.0, 0.6667, 0.0703], ["C", 0.0, 0.1667, 0.0703], ["Si", 0.1667, 0.5, 0.1126], ["Si", 0.3333, 0.8333, 0.1126], ["Si", 0.1667, 1.0, 0.1126], ["Si", 0.3333, 0.3333, 0.1126], ["Si", 0.5, 0.6667, 0.1126], ["Si", 0.5, 0.1667, 0.1126], ["Si", 0.6667, 0.5, 0.1126], ["Si", 0.8333, 0.8333, 0.1126], ["Si", 0.6667, 1.0, 0.1126], ["Si", 0.8333, 0.3333, 0.1126], ["Si", 0.0, 0.6667, 0.1126], ["Si", 0.0, 0.1667, 0.1126], ["C", 0.1667, 0.6667, 0.1267], ["C", 0.3333, 0.0, 0.1267], ["C", 0.1667, 0.1667, 0.1267], ["C", 0.3333, 0.5, 0.1267], ["C", 0.5, 0.8333, 0.1267], ["C", 0.5, 0.3333, 0.1267], ["C", 0.6667, 0.6667, 0.1267], ["C", 0.8333, 0.0, 0.1267], ["C", 0.6667, 0.1667, 0.1267], ["C", 0.8333, 0.5, 0.1267], ["C", 0.0, 0.8333, 0.1267], ["C", 0.0, 0.3333, 0.1267], ["Si", 0.1667, 0.6667, 0.169], ["Si", 0.3333, 0.0, 0.169], ["Si", 0.1667, 0.1667, 0.169], ["Si", 0.3333, 0.5, 0.169], ["Si", 0.5, 0.8333, 0.169], ["Si", 0.5, 0.3333, 0.169], ["Si", 0.6667, 0.6667, 0.169], ["Si", 0.8333, 0.0, 0.169], ["Si", 0.6667, 0.1667, 0.169], ["Si", 0.8333, 0.5, 0.169], ["Si", 0.0, 0.8333, 0.169], ["Si", 0.0, 0.3333, 0.169], ["C", 1.0, 0.5, 0.1829], ["C", 0.1667, 0.8333, 0.1829], ["C", 0.0, 0.0, 0.1829], ["C", 0.1667, 0.3333, 0.1829], ["C", 0.3333, 0.6667, 0.1829], ["C", 0.3333, 0.1667, 0.1829], ["C", 0.5, 0.5, 0.1829], ["C", 0.6667, 0.8333, 0.1829], ["C", 0.5, 1.0, 0.1829], ["C", 0.6667, 0.3333, 0.1829], ["C", 0.8333, 0.6667, 0.1829], ["C", 0.8333, 0.1667, 0.1829], ["Si", 1.0, 0.5, 0.2253], ["Si", 0.1667, 0.8333, 0.2253], ["Si", 0.0, 0.0, 0.2253], ["Si", 0.1667, 0.3333, 0.2253], ["Si", 0.3333, 0.6667, 0.2253], ["Si", 0.3333, 0.1667, 0.2253], ["Si", 0.5, 0.5, 0.2253], ["Si", 0.6667, 0.8333, 0.2253], ["Si", 0.5, 1.0, 0.2253], ["Si", 0.6667, 0.3333, 0.2253], ["Si", 0.8333, 0.6667, 0.2253], ["Si", 0.8333, 0.1667, 0.2253], ["C", 0.1667, 0.6667, 0.2394], ["C", 0.3333, 0.0, 0.2394], ["C", 0.1667, 0.1667, 0.2394], ["C", 0.3333, 0.5, 0.2394], ["C", 0.5, 0.8333, 0.2394], ["C", 0.5, 0.3333, 0.2394], ["C", 0.6667, 0.6667, 0.2394], ["C", 0.8333, 0.0, 0.2394], ["C", 0.6667, 0.1667, 0.2394], ["C", 0.8333, 0.5, 0.2394], ["C", 0.0, 0.8333, 0.2394], ["C", 0.0, 0.3333, 0.2394], ["H", 0.1667, 0.6667, 0.2633], ["H", 0.3333, 0.0, 0.2633], ["H", 0.1667, 0.1667, 0.2633], ["H", 0.3333, 0.5, 0.2633], ["H", 0.5, 0.8333, 0.2633], ["H", 0.5, 0.3333, 0.2633], ["H", 0.6667, 0.6667, 0.2633], ["H", 0.8333, 0.0, 0.2633], ["H", 0.6667, 0.1667, 0.2633], ["H", 0.8333, 0.5, 0.2633], ["H", 0.0, 0.8333, 0.2633], ["H", 0.0, 0.3333, 0.2633], ["Al", 0.5054, 0.7475, 0.6738], ["Si", 0.2493, 0.8293, 0.8831], ["O", 0.175, 0.2821, 0.7455], ["N", 0.5983, 0.0957, 0.749], ["Al", 0.5223, 0.0334, 0.8892], ["Al", 0.4375, 0.047, 0.8334], ["O", 0.6524, 0.0397, 0.9172], ["O", 0.4988, 0.0055, 0.9627], ["O", 0.8562, 0.1598, 0.6483], ["O", 0.3533, 0.67, 0.6517], ["Si", 0.8116, 0.1848, 0.9271], ["O", 0.4897, 0.1642, 0.6987], ["O", 0.8119, 0.6578, 0.9636], ["O", 0.7836, 0.3101, 0.8094], ["O", 0.6207, 0.6909, 0.6906], ["O", 0.4942, 0.233, 0.8155], ["O", 0.3578, 0.1939, 0.6498], ["O", 0.8618, 0.743, 0.8567], ["O", 0.1993, 0.4101, 0.9656], ["Si", 0.6416, 0.9675, 0.7343], ["O", 0.7084, 0.39, 0.7522], ["O", 0.6122, 0.7625, 0.8684], ["O", 0.2353, 0.6282, 0.7526], ["O", 0.0375, 0.8155, 0.7054], ["Al", 0.5162, 0.8465, 0.9389], ["Si", 0.8032, 0.3998, 0.6735], ["O", 0.8172, 0.6768, 0.6491], ["Si", 0.138, 0.927, 0.7806], ["Si", 0.5641, 0.3462, 0.8884], ["Si", 0.8031, 0.5366, 0.7704], ["Al", 0.7737, 0.1716, 0.7742], ["O", 0.5945, 0.0603, 0.8528], ["O", 0.4177, 0.3073, 0.7633], ["Al", 0.9956, 0.7201, 0.8392], ["O", 0.8439, 0.3312, 0.9107], ["Al", 0.8562, 0.9437, 0.9379], ["O", 0.1969, 0.5882, 0.9262], ["Al", 0.4243, 0.9459, 0.7663], ["O", 0.1507, 0.2449, 0.8713], ["N", 0.3348, 0.5417, 0.8644], ["O", 0.8078, 0.0475, 0.7471], ["N", 0.9639, 0.5536, 0.7822], ["O", 0.9192, 0.1214, 0.917], ["Si", 0.4515, 0.6943, 0.8835], ["Si", 0.0882, 0.9331, 0.6758], ["O", 0.6468, 0.4775, 0.911], ["N", 0.4079, 0.8306, 0.8954], ["O", 0.0293, 0.5805, 0.7191], ["O", 0.1307, 0.775, 0.9111], ["Al", 0.6516, 0.2659, 0.7235], ["O", 0.1932, 0.8169, 0.9642], ["O", 0.7632, 0.0594, 0.8027], ["O", 0.1515, 0.8662, 0.6514], ["O", 0.2345, 0.8842, 0.7568], ["O", 0.5054, 0.8268, 0.7553], ["Al", 0.2843, 0.4944, 0.8233], ["Al", 0.7631, 0.8846, 0.6812], ["O", 0.4222, 0.5419, 0.7431], ["Al", 0.8472, 0.3745, 0.872], ["O", 0.0979, 0.4327, 0.8153], ["O", 0.8279, 0.6775, 0.7511], ["O", 0.9543, 0.4797, 0.653], ["Al", 0.1734, 0.7557, 0.7214], ["Si", 0.9293, 0.8243, 0.7325], ["Si", 0.0011, 0.1736, 0.6644], ["O", 0.8608, 0.8948, 0.7124], ["O", 0.6593, 0.8428, 0.6468], ["Al", 0.0442, 0.502, 0.7511], ["O", 0.9917, 0.9959, 0.9635], ["Si", 0.1262, 0.6792, 0.9406], ["O", 0.6813, 0.8717, 0.9609], ["Al", 0.4849, 0.9952, 0.6866], ["Al", 0.7582, 0.0757, 0.8395], ["O", 0.8496, 0.9904, 0.8597], ["Al", 0.9902, 0.192, 0.7367], ["Si", 0.36, 0.2527, 0.7968], ["O", 0.9934, 0.1871, 0.6988], ["O", 0.419, 0.3333, 0.8756], ["Si", 0.3059, 0.5314, 0.9394], ["O", 0.3501, 0.1657, 0.964], ["O", 0.6471, 0.3377, 0.9639], ["O", 0.5114, 0.494, 0.6483], ["O", 0.9378, 0.5206, 0.8439], ["O", 0.7084, 0.5078, 0.803], ["O", 0.16, 0.7522, 0.8544], ["N", 0.6153, 0.9286, 0.6974], ["Al", 0.9736, 0.1561, 0.8781], ["O", 0.8184, 0.8332, 0.9081], ["O", 0.2407, 0.0828, 0.7966], ["Si", 0.3446, 0.3668, 0.7386], ["O", 0.4908, 0.9956, 0.6485], ["O", 0.3351, 0.8557, 0.7037], ["O", 0.7306, 0.4806, 0.6925], ["O", 0.5068, 0.5056, 0.9652], ["O", 0.8835, 0.2373, 0.8602], ["O", 0.4051, 0.9406, 0.8039], ["Si", 0.6665, 0.3635, 0.8226], ["Si", 0.3659, 0.2017, 0.6858], ["N", 0.6727, 0.3539, 0.8604], ["O", 0.8253, 0.19, 0.9631], ["O", 0.3807, 0.6893, 0.9655], ["O", 0.0322, 0.9453, 0.7569], ["O", 0.1457, 0.3071, 0.6496], ["O", 0.3198, 0.3523, 0.8155], ["O", 0.2071, 0.0713, 0.6949], ["O", 0.3921, 0.3416, 0.7051], ["O", 0.3476, 0.0043, 0.8702], ["O", 0.2954, 0.4037, 0.9175], ["Al", 0.6588, 0.5118, 0.948], ["O", 0.0467, 0.8202, 0.8067], ["Si", 0.964, 0.4574, 0.8115], ["Si", 0.2991, 0.3828, 0.8818], ["Si", 0.7855, 0.8204, 0.8728], ["O", 0.4737, 0.6666, 0.9201], ["O", 0.6757, 0.3243, 0.6476], ["O", 0.394, 0.6299, 0.7983], ["Si", 0.3888, 0.6487, 0.7632], ["Al", 0.6616, 0.5713, 0.672], ["O", 0.9441, 0.3094, 0.7571], ["Al", 0.4983, 0.1694, 0.948], ["N", 0.9821, 0.9968, 0.6559], ["O", 0.5232, 0.1911, 0.9089], ["O", 0.7853, 0.2814, 0.6981], ["O", 0.0023, 0.5496, 0.9625]]}, "structure_after_r2scan": {"lattice_angstrom": [[9.228, 5.328, 0.0], [-9.228, 5.328, 0.0], [0.0, 0.0, 44.71]], "sites_fractional": [["Si", 0.9884, 0.4935, 0.6159], ["Si", 0.1623, 0.8352, 0.6143], ["Si", 0.9939, 0.9924, 0.6134], ["Si", 0.163, 0.3286, 0.613], ["Si", 0.3336, 0.6636, 0.6151], ["Si", 0.3368, 0.1685, 0.6133], ["Si", 0.5, 0.4959, 0.6123], ["Si", 0.6623, 0.8305, 0.6101], ["Si", 0.4965, 0.9956, 0.6128], ["Si", 0.6656, 0.329, 0.6117], ["Si", 0.8272, 0.666, 0.6125], ["Si", 0.8329, 0.1621, 0.6117], ["C", 0.1624, 0.6639, 0.6031], ["C", 0.3304, 0.9986, 0.5995], ["C", 0.1644, 0.1617, 0.5999], ["C", 0.3302, 0.4956, 0.6], ["C", 0.4949, 0.8295, 0.5982], ["C", 0.4998, 0.3302, 0.598], ["C", 0.6626, 0.6644, 0.5974], ["C", 0.8321, 0.9963, 0.598], ["C", 0.6656, 0.1618, 0.5988], ["C", 0.8304, 0.4995, 0.5989], ["C", 0.9967, 0.8304, 0.5989], ["C", 0.9982, 0.3334, 0.5993], ["Si", 0.1656, 0.6659, 0.5582], ["Si", 0.3326, 0.9998, 0.557], ["Si", 0.1662, 0.1653, 0.5571], ["Si", 0.3327, 0.4993, 0.5572], ["Si", 0.4985, 0.8323, 0.5565], ["Si", 0.5, 0.3327, 0.5564], ["Si", 0.6658, 0.6659, 0.5561], ["Si", 0.8336, 0.9993, 0.5562], ["Si", 0.6666, 0.1655, 0.5566], ["Si", 0.8331, 0.5001, 0.5569], ["Si", 0.9994, 0.8331, 0.5567], ["Si", 0.9998, 0.3342, 0.557], ["C", 0.1667, 0.5, 0.5427], ["C", 0.3333, 0.8333, 0.5427], ["C", 0.1667, 1.0, 0.5427], ["C", 0.3333, 0.3333, 0.5427], ["C", 0.5, 0.6667, 0.5427], ["C", 0.5, 0.1667, 0.5427], ["C", 0.6667, 0.5, 0.5427], ["C", 0.8333, 0.8333, 0.5427], ["C", 0.6667, 1.0, 0.5427], ["C", 0.8333, 0.3333, 0.5427], ["C", 0.0, 0.6667, 0.5427], ["C", 0.0, 0.1667, 0.5427], ["Si", 0.1667, 0.5, 0.5003], ["Si", 0.3333, 0.8333, 0.5003], ["Si", 0.1667, 1.0, 0.5003], ["Si", 0.3333, 0.3333, 0.5003], ["Si", 0.5, 0.6667, 0.5003], ["Si", 0.5, 0.1667, 0.5003], ["Si", 0.6667, 0.5, 0.5003], ["Si", 0.8333, 0.8333, 0.5003], ["Si", 0.6667, 1.0, 0.5003], ["Si", 0.8333, 0.3333, 0.5003], ["Si", 0.0, 0.6667, 0.5003], ["Si", 0.0, 0.1667, 0.5003], ["C", 0.1667, 0.6667, 0.4862], ["C", 0.3333, 0.0, 0.4862], ["C", 0.1667, 0.1667, 0.4862], ["C", 0.3333, 0.5, 0.4862], ["C", 0.5, 0.8333, 0.4862], ["C", 0.5, 0.3333, 0.4862], ["C", 0.6667, 0.6667, 0.4862], ["C", 0.8333, 0.0, 0.4862], ["C", 0.6667, 0.1667, 0.4862], ["C", 0.8333, 0.5, 0.4862], ["C", 0.0, 0.8333, 0.4862], ["C", 0.0, 0.3333, 0.4862], ["Si", 0.1667, 0.6667, 0.444], ["Si", 0.3333, 0.0, 0.444], ["Si", 0.1667, 0.1667, 0.444], ["Si", 0.3333, 0.5, 0.444], ["Si", 0.5, 0.8333, 0.444], ["Si", 0.5, 0.3333, 0.444], ["Si", 0.6667, 0.6667, 0.444], ["Si", 0.8333, 0.0, 0.444], ["Si", 0.6667, 0.1667, 0.444], ["Si", 0.8333, 0.5, 0.444], ["Si", 0.0, 0.8333, 0.444], ["Si", 0.0, 0.3333, 0.444], ["C", 1.0, 0.5, 0.43], ["C", 0.1667, 0.8333, 0.43], ["C", 0.0, 0.0, 0.43], ["C", 0.1667, 0.3333, 0.43], ["C", 0.3333, 0.6667, 0.43], ["C", 0.3333, 0.1667, 0.43], ["C", 0.5, 0.5, 0.43], ["C", 0.6667, 0.8333, 0.43], ["C", 0.5, 1.0, 0.43], ["C", 0.6667, 0.3333, 0.43], ["C", 0.8333, 0.6667, 0.43], ["C", 0.8333, 0.1667, 0.43], ["Si", 1.0, 0.5, 0.3877], ["Si", 0.1667, 0.8333, 0.3877], ["Si", 0.0, 0.0, 0.3877], ["Si", 0.1667, 0.3333, 0.3877], ["Si", 0.3333, 0.6667, 0.3877], ["Si", 0.3333, 0.1667, 0.3877], ["Si", 0.5, 0.5, 0.3877], ["Si", 0.6667, 0.8333, 0.3877], ["Si", 0.5, 1.0, 0.3877], ["Si", 0.6667, 0.3333, 0.3877], ["Si", 0.8333, 0.6667, 0.3877], ["Si", 0.8333, 0.1667, 0.3877], ["C", 0.1667, 0.6667, 0.3736], ["C", 0.3333, 0.0, 0.3736], ["C", 0.1667, 0.1667, 0.3736], ["C", 0.3333, 0.5, 0.3736], ["C", 0.5, 0.8333, 0.3736], ["C", 0.5, 0.3333, 0.3736], ["C", 0.6667, 0.6667, 0.3736], ["C", 0.8333, 0.0, 0.3736], ["C", 0.6667, 0.1667, 0.3736], ["C", 0.8333, 0.5, 0.3736], ["C", 0.0, 0.8333, 0.3736], ["C", 0.0, 0.3333, 0.3736], ["H", 0.1667, 0.6667, 0.3496], ["H", 0.3333, 0.0, 0.3496], ["H", 0.1667, 0.1667, 0.3496], ["H", 0.3333, 0.5, 0.3496], ["H", 0.5, 0.8333, 0.3496], ["H", 0.5, 0.3333, 0.3496], ["H", 0.6667, 0.6667, 0.3496], ["H", 0.8333, 0.0, 0.3496], ["H", 0.6667, 0.1667, 0.3496], ["H", 0.8333, 0.5, 0.3496], ["H", 0.0, 0.8333, 0.3496], ["H", 0.0, 0.3333, 0.3496], ["Si", 0.0014, 0.5081, 0.9986], ["Si", 0.1722, 0.8307, 0.9996], ["Si", 0.0028, 0.0011, 0.999], ["Si", 0.1738, 0.3466, 0.9997], ["Si", 0.3421, 0.6695, 0.0021], ["Si", 0.3347, 0.1679, 0.9995], ["Si", 0.5014, 0.5018, 0.0013], ["Si", 0.6722, 0.8395, 0.9997], ["Si", 0.4991, 0.9999, 0.0008], ["Si", 0.6651, 0.3349, 0.0014], ["Si", 0.8323, 0.6677, 0.9993], ["Si", 0.8342, 0.1713, 0.9995], ["C", 0.1711, 0.666, 0.0144], ["C", 0.3333, 1.0, 0.0141], ["C", 0.1685, 0.1719, 0.012], ["C", 0.3389, 0.5041, 0.0159], ["C", 0.5058, 0.8387, 0.0143], ["C", 0.4999, 0.3344, 0.0151], ["C", 0.6689, 0.6721, 0.014], ["C", 0.837, 0.0051, 0.0134], ["C", 0.6666, 0.168, 0.0137], ["C", 0.8333, 0.5014, 0.0137], ["C", 0.0036, 0.8331, 0.0127], ["C", 0.0006, 0.3382, 0.0124], ["Si", 0.167, 0.6659, 0.0564], ["Si", 0.3329, 0.9997, 0.0563], ["Si", 0.167, 0.1677, 0.0554], ["Si", 0.3343, 0.5004, 0.0571], ["Si", 0.5013, 0.8343, 0.0566], ["Si", 0.4996, 0.3333, 0.0567], ["Si", 0.6671, 0.668, 0.0562], ["Si", 0.8339, 0.0008, 0.056], ["Si", 0.6664, 0.1668, 0.0563], ["Si", 0.8333, 0.5002, 0.0561], ["Si", 0.0006, 0.8329, 0.0556], ["Si", 0.9999, 0.3343, 0.0556], ["C", 0.1667, 0.5, 0.0703], ["C", 0.3333, 0.8333, 0.0703], ["C", 0.1667, 1.0, 0.0703], ["C", 0.3333, 0.3333, 0.0703], ["C", 0.5, 0.6667, 0.0703], ["C", 0.5, 0.1667, 0.0703], ["C", 0.6667, 0.5, 0.0703], ["C", 0.8333, 0.8333, 0.0703], ["C", 0.6667, 1.0, 0.0703], ["C", 0.8333, 0.3333, 0.0703], ["C", 0.0, 0.6667, 0.0703], ["C", 0.0, 0.1667, 0.0703], ["Si", 0.1667, 0.5, 0.1126], ["Si", 0.3333, 0.8333, 0.1126], ["Si", 0.1667, 1.0, 0.1126], ["Si", 0.3333, 0.3333, 0.1126], ["Si", 0.5, 0.6667, 0.1126], ["Si", 0.5, 0.1667, 0.1126], ["Si", 0.6667, 0.5, 0.1126], ["Si", 0.8333, 0.8333, 0.1126], ["Si", 0.6667, 1.0, 0.1126], ["Si", 0.8333, 0.3333, 0.1126], ["Si", 0.0, 0.6667, 0.1126], ["Si", 0.0, 0.1667, 0.1126], ["C", 0.1667, 0.6667, 0.1267], ["C", 0.3333, 0.0, 0.1267], ["C", 0.1667, 0.1667, 0.1267], ["C", 0.3333, 0.5, 0.1267], ["C", 0.5, 0.8333, 0.1267], ["C", 0.5, 0.3333, 0.1267], ["C", 0.6667, 0.6667, 0.1267], ["C", 0.8333, 0.0, 0.1267], ["C", 0.6667, 0.1667, 0.1267], ["C", 0.8333, 0.5, 0.1267], ["C", 0.0, 0.8333, 0.1267], ["C", 0.0, 0.3333, 0.1267], ["Si", 0.1667, 0.6667, 0.169], ["Si", 0.3333, 0.0, 0.169], ["Si", 0.1667, 0.1667, 0.169], ["Si", 0.3333, 0.5, 0.169], ["Si", 0.5, 0.8333, 0.169], ["Si", 0.5, 0.3333, 0.169], ["Si", 0.6667, 0.6667, 0.169], ["Si", 0.8333, 0.0, 0.169], ["Si", 0.6667, 0.1667, 0.169], ["Si", 0.8333, 0.5, 0.169], ["Si", 0.0, 0.8333, 0.169], ["Si", 0.0, 0.3333, 0.169], ["C", 1.0, 0.5, 0.1829], ["C", 0.1667, 0.8333, 0.1829], ["C", 0.0, 0.0, 0.1829], ["C", 0.1667, 0.3333, 0.1829], ["C", 0.3333, 0.6667, 0.1829], ["C", 0.3333, 0.1667, 0.1829], ["C", 0.5, 0.5, 0.1829], ["C", 0.6667, 0.8333, 0.1829], ["C", 0.5, 1.0, 0.1829], ["C", 0.6667, 0.3333, 0.1829], ["C", 0.8333, 0.6667, 0.1829], ["C", 0.8333, 0.1667, 0.1829], ["Si", 1.0, 0.5, 0.2253], ["Si", 0.1667, 0.8333, 0.2253], ["Si", 0.0, 0.0, 0.2253], ["Si", 0.1667, 0.3333, 0.2253], ["Si", 0.3333, 0.6667, 0.2253], ["Si", 0.3333, 0.1667, 0.2253], ["Si", 0.5, 0.5, 0.2253], ["Si", 0.6667, 0.8333, 0.2253], ["Si", 0.5, 1.0, 0.2253], ["Si", 0.6667, 0.3333, 0.2253], ["Si", 0.8333, 0.6667, 0.2253], ["Si", 0.8333, 0.1667, 0.2253], ["C", 0.1667, 0.6667, 0.2394], ["C", 0.3333, 0.0, 0.2394], ["C", 0.1667, 0.1667, 0.2394], ["C", 0.3333, 0.5, 0.2394], ["C", 0.5, 0.8333, 0.2394], ["C", 0.5, 0.3333, 0.2394], ["C", 0.6667, 0.6667, 0.2394], ["C", 0.8333, 0.0, 0.2394], ["C", 0.6667, 0.1667, 0.2394], ["C", 0.8333, 0.5, 0.2394], ["C", 0.0, 0.8333, 0.2394], ["C", 0.0, 0.3333, 0.2394], ["H", 0.1667, 0.6667, 0.2633], ["H", 0.3333, 0.0, 0.2633], ["H", 0.1667, 0.1667, 0.2633], ["H", 0.3333, 0.5, 0.2633], ["H", 0.5, 0.8333, 0.2633], ["H", 0.5, 0.3333, 0.2633], ["H", 0.6667, 0.6667, 0.2633], ["H", 0.8333, 0.0, 0.2633], ["H", 0.6667, 0.1667, 0.2633], ["H", 0.8333, 0.5, 0.2633], ["H", 0.0, 0.8333, 0.2633], ["H", 0.0, 0.3333, 0.2633], ["Al", 0.5041, 0.732, 0.6733], ["Si", 0.2425, 0.8107, 0.8818], ["O", 0.1719, 0.2602, 0.745], ["N", 0.5935, 0.0702, 0.7492], ["Al", 0.5152, 0.0133, 0.8888], ["Al", 0.4324, 0.0223, 0.8329], ["O", 0.6436, 0.0158, 0.9171], ["O", 0.4983, 0.9987, 0.9628], ["O", 0.8557, 0.1543, 0.6481], ["O", 0.3529, 0.6653, 0.6513], ["Si", 0.8042, 0.1619, 0.927], ["O", 0.4853, 0.1462, 0.6988], ["O", 0.8075, 0.6514, 0.9631], ["O", 0.7774, 0.2857, 0.8089], ["O", 0.62, 0.6805, 0.6907], ["O", 0.4885, 0.2076, 0.8152], ["O", 0.356, 0.1866, 0.6499], ["O", 0.8511, 0.7163, 0.8567], ["O", 0.1975, 0.4012, 0.9654], ["Si", 0.6367, 0.9432, 0.7343], ["O", 0.6985, 0.3706, 0.7507], ["O", 0.6059, 0.7417, 0.8682], ["O", 0.2334, 0.59, 0.7554], ["O", 0.034, 0.7977, 0.7043], ["Al", 0.5167, 0.8341, 0.9396], ["Si", 0.8026, 0.3946, 0.6737], ["O", 0.8186, 0.6792, 0.6485], ["Si", 0.1286, 0.8992, 0.7805], ["Si", 0.5602, 0.3272, 0.8882], ["Si", 0.7969, 0.5133, 0.7696], ["Al", 0.7703, 0.1451, 0.7745], ["O", 0.59, 0.038, 0.8525], ["O", 0.4069, 0.2709, 0.7631], ["Al", 0.9841, 0.6942, 0.8387], ["O", 0.8364, 0.3063, 0.9097], ["Al", 0.8508, 0.92, 0.9382], ["O", 0.196, 0.5777, 0.9262], ["Al", 0.4162, 0.9169, 0.7659], ["O", 0.1459, 0.2249, 0.8729], ["N", 0.3295, 0.52, 0.8645], ["O", 0.8035, 0.0221, 0.7468], ["N", 0.9563, 0.5273, 0.7813], ["O", 0.9088, 0.096, 0.9168], ["Si", 0.4446, 0.6756, 0.8831], ["Si", 0.0812, 0.9208, 0.6751], ["O", 0.6414, 0.4595, 0.9108], ["N", 0.3995, 0.8101, 0.8926], ["O", 0.0366, 0.5634, 0.719], ["O", 0.1263, 0.7594, 0.9101], ["Al", 0.6453, 0.2381, 0.7242], ["O", 0.1912, 0.8104, 0.9635], ["O", 0.7609, 0.034, 0.8029], ["O", 0.1487, 0.8581, 0.6508], ["O", 0.2253, 0.8554, 0.7568], ["O", 0.5004, 0.8001, 0.7548], ["Al", 0.2809, 0.4701, 0.8234], ["Al", 0.762, 0.8748, 0.6806], ["O", 0.4283, 0.5165, 0.7454], ["Al", 0.8413, 0.3499, 0.8712], ["O", 0.0951, 0.4117, 0.8147], ["O", 0.8253, 0.6569, 0.7504], ["O", 0.952, 0.4709, 0.6525], ["Al", 0.1659, 0.7426, 0.7193], ["Si", 0.9244, 0.8036, 0.7317], ["Si", 0.9991, 0.1662, 0.6643], ["O", 0.863, 0.8793, 0.7109], ["O", 0.658, 0.8346, 0.6466], ["Al", 0.0449, 0.4809, 0.7511], ["O", 0.9891, 0.9858, 0.9632], ["Si", 0.1259, 0.67, 0.9404], ["O", 0.6797, 0.8595, 0.9611], ["Al", 0.4809, 0.9782, 0.6862], ["Al", 0.7528, 0.0499, 0.8395], ["O", 0.8457, 0.9667, 0.8599], ["Al", 0.9869, 0.1701, 0.7366], ["Si", 0.3512, 0.2228, 0.797], ["O", 0.9859, 0.172, 0.6987], ["O", 0.4139, 0.3133, 0.8758], ["Si", 0.3056, 0.5213, 0.9396], ["O", 0.3501, 0.1601, 0.9636], ["O", 0.6454, 0.3305, 0.9637], ["O", 0.5132, 0.4933, 0.648], ["O", 0.9323, 0.4966, 0.8432], ["O", 0.7012, 0.4828, 0.8022], ["O", 0.1514, 0.734, 0.8532], ["N", 0.6129, 0.9146, 0.6971], ["Al", 0.9678, 0.1329, 0.8783], ["O", 0.8116, 0.8094, 0.9083], ["O", 0.2322, 0.0526, 0.7975], ["Si", 0.3426, 0.3426, 0.7392], ["O", 0.4884, 0.9893, 0.6484], ["O", 0.3329, 0.8404, 0.7039], ["O", 0.7452, 0.4883, 0.6918], ["O", 0.5048, 0.4992, 0.9648], ["O", 0.879, 0.2134, 0.8594], ["O", 0.4002, 0.9152, 0.8035], ["Si", 0.661, 0.34, 0.8221], ["Si", 0.3628, 0.1852, 0.6858], ["N", 0.6674, 0.3329, 0.86], ["O", 0.8209, 0.1762, 0.9627], ["O", 0.3797, 0.6815, 0.9654], ["O", 0.0287, 0.9238, 0.7561], ["O", 0.1426, 0.3015, 0.6497], ["O", 0.3107, 0.3241, 0.8149], ["O", 0.2033, 0.0549, 0.6946], ["O", 0.3901, 0.3246, 0.7053], ["O", 0.3416, 0.9866, 0.8693], ["O", 0.2962, 0.3925, 0.9181], ["Al", 0.6557, 0.5025, 0.9475], ["O", 0.0305, 0.7902, 0.8057], ["Si", 0.9592, 0.4336, 0.8109], ["Si", 0.2952, 0.364, 0.8827], ["Si", 0.778, 0.7964, 0.873], ["O", 0.4708, 0.6553, 0.92], ["O", 0.6731, 0.3236, 0.6478], ["O", 0.4022, 0.609, 0.8001], ["Si", 0.3903, 0.6216, 0.765], ["Al", 0.665, 0.5661, 0.6713], ["O", 0.9375, 0.2849, 0.7568], ["Al", 0.4971, 0.1604, 0.9481], ["N", 0.9816, 0.9913, 0.6552], ["O", 0.5198, 0.1727, 0.9087], ["O", 0.7782, 0.2704, 0.6974], ["O", 0.0011, 0.5425, 0.9623]]}, "definitions": "The barrier for holes is the channel's valence edge less the insulator's, and that for electrons is the insulator's conduction edge less the channel's. By our own rule, the glass's valence edge passes over one filled level for every 20 anions, which in oxides usually puts it 0.2 to 0.7 eV under the highest, and with nitrogen can put it further. Its conduction edge passes over up to as many empty levels that are spread over fewer than ten atoms.", "run_times": ["r²SCAN and HSE06 on the channel's crystal (8 atoms): 8 s on 16 vCPUs (Intel Xeon).", "melt, quench and vibrations of the glass with PET-MAD, 6 runs (123 atoms): 2,632 to 2,763 s each on 4 vCPUs (AMD EPYC).", "r²SCAN relaxation of the glass in the DFT code, 6 runs (123 atoms): 181 to 323 s each on 16 vCPUs (AMD EPYC, Intel Xeon).", "levels of the glass in the DFT code, once with HSE06 and twice with dielectric-dependent PBE0, 6 runs (123 atoms): 155 to 327 s each on 16 vCPUs (AMD EPYC).", "melt and quench of the insulator on the channel with PET-MAD, 10 runs (292 atoms): 1,118 to 3,068 s each on 16 vCPUs (AMD EPYC).", "r²SCAN relaxation of the stack in the DFT code, 10 runs (388 atoms): 164 to 486 s each on 16 vCPUs (AMD EPYC, Intel Xeon)."]}